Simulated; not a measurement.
{"formula": "Al2Si2O5(OH)4", "space_group": "P1", "property": "Pockels effect", "method": {"name": "r²SCAN perturbation theory for χ⁽²⁾, the Raman tensors and the Born charges, and r²SCAN+rVV10 finite displacements for the vibrations at Γ, in a clamped cell at 0 K and at low optical frequency", "program": "The DFT code, with our own scripts for combining those by Veithen, Gonze and Ghosez's formula", "known_error": "In our tests on ten bulk crystals with gaps over 1.5 eV in r²SCAN, a main entry was typically 16% from the measured one and 0.6 to 1.3 times it, but three or four times off against films of AlN and GaN, and other entries were rougher."}, "notes": ["r is in Voigt's notation, with x along a and y in the plane of a and b. Symmetry gives the entries that aren't listed, and all change sign in the inverted crystal.", "Each largest value is over all polarisations of the light and directions of the field. The field's sense, which isn't given, is the one that makes r positive, and its parts' signs follow that.", "A field E changes the refractive index n by −n³rE/2.", "The groups that contain hydrogen are held in one orientation here. In a real crystal such groups often turn or are disordered, which can average their share of the effect away.", "The electrons' and the ions' parts are given for the six largest entries only.", "The remaining notes are on the crystal's structure and ground state.", "The gap in r²SCAN+rVV10 is typically 20 to 30% too narrow, by our tests."], "structure": {"cell": {"a": 5.142, "b": 5.141, "c": 7.338, "alpha": 74.44, "beta": 84.5, "gamma": 60.2}, "sites": [["Al", "1a", 0, 0, 0], ["Al", "1a", 0.3291, 0.3293, 0.0018], ["H", "1a", 0.3462, 0.5685, 0.2603], ["H", "1a", 0.4642, 0.9179, 0.8512], ["H", "1a", 0.6849, 0.8898, 0.2617], ["H", "1a", 0.9601, 0.2766, 0.2491], ["Si", "1a", 0.0055, 0.8013, 0.6126], ["Si", "1a", 0.6626, 0.4582, 0.6145], ["O", "1a", 0.0407, 0.7251, 0.8386], ["O", "1a", 0.056, 0.2261, 0.1351], ["O", "1a", 0.2767, 0.1065, 0.848], ["O", "1a", 0.2909, 0.6099, 0.1299], ["O", "1a", 0.3264, 0.6326, 0.5183], ["O", "1a", 0.6609, 0.3451, 0.8401], ["O", "1a", 0.6753, 0.992, 0.13], ["O", "1a", 0.785, 0.703, 0.5422], ["O", "1a", 0.8609, 0.1721, 0.518]], "relaxed_in": "r²SCAN+rVV10", "starting_structure": "a measured one from the Crystallography Open Database"}, "values": {"largest_r_pm_per_V": 3.01, "largest_n3r_pm_per_V": 11.8, "largest_n3r_over_the_permittivity_along_the_field_pm_per_V": 2.31, "of_the_largest_r": {"light_polarised": "at θ = 5° from z and φ = 163° from x", "field": "at θ = 4° from z and φ = −75° from x", "electrons_part_pm_per_V": 0.57, "ions_part_pm_per_V": 2.44, "clamped_permittivity_along_the_field": 5.16, "vibrations_that_give_most": [{"frequency_cm-1": 274, "part_pm_per_V": 0.55, "kinetic_energy": "69% on O and 19% on Al"}, {"frequency_cm-1": 467, "part_pm_per_V": 0.38, "kinetic_energy": "70% on O and 15% on Al"}]}, "r_pm_per_V": {"r33": -2.99, "r13": -0.34, "r52": -0.29, "r62": -0.21, "r53": 0.19, "r63": -0.15, "r61": 0.15, "r32": 0.14, "r21": -0.11, "r43": -0.08, "r12": -0.06, "r31": -0.05, "r41": 0.05, "r23": -0.03, "r42": -0.02, "r11": 0.02, "r22": 0.0, "r51": 0.0}, "electrons_parts_pm_per_V": {"r33": -0.57, "r13": 0.0, "r52": -0.03, "r62": -0.08, "r53": -0.02, "r63": -0.03}, "ions_parts_pm_per_V": {"r33": -2.42, "r13": -0.34, "r52": -0.26, "r62": -0.13, "r53": 0.21, "r63": -0.12}, "refractive_indices_for_light_polarised": {"at θ = 87° from z and φ = −148° from x": 1.564, "at θ = 82° from z and φ = −58° from x": 1.57, "at θ = 9° from z and φ = 100° from x": 1.579}}, "ground_state": {"method": "r²SCAN+rVV10", "program": "dft", "energy_above_hull_meV_per_atom": 10, "magnetic_order": "none"}, "notes_on_the_results": {"notes": ["The electrons' response keeps r²SCAN's own gap, which is about 5.9 eV on its k-mesh, though a mesh can miss the band edges. The cell is clamped, as above its acoustic resonances, so the part that a piezoelectric strain adds is left out.", "The product n³r is largest for about the same light and field as r.", "The ratio of n³r to the clamped permittivity along the field is largest for about the same light and field as r."]}, "run_times": {"this_property": ["r²SCAN DFPT Raman tensors and χ⁽²⁾ with their ground state (17 atoms, 3×3×3 k-mesh, 48-point k-mesh for the density and further k-points of its own for the field's response): 40 s on 16 vCPUs (AMD EPYC).", "r²SCAN+rVV10 finite-difference Γ-point phonons with their ground state (17 atoms, 75 k-points): 3.3 min on 16 vCPUs (AMD EPYC).", "r²SCAN DFPT permittivity and Born charges with their ground state (17 atoms, 75 k-points, further k-points of its own for the field's response): 11 s on 16 vCPUs (AMD EPYC).", "Together these used 66 vCPU-minutes."]}}